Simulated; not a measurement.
{"step": "SiBrI2* → SiI2* + Br*", "face": "hexagonal MoSi₂(10-11)", "about": "Part of a network of reactions for the thermal atomic layer deposition of MoSi2 on itself. The slab was cut from the crystal at rev-vdW-DF2's lattice (a = 4.612, c = 6.600 Å), and is 6.8 Å thick, with its lowest 45% of atoms held and Si outermost. In rev-vdW-DF2 it had the lowest surface energy, by only 0.7%, of 24 endings of 6 low-index faces that aren't polar, each in its smallest cell, at chemical potentials midway between those of the film's equilibria with its two neighbouring solids. In rev-vdW-DF2's tests of this slab with Cl, CO and an adatom, a finer k-mesh than the energies' moved an energy of adsorption by up to 0.02 eV (1.5%), a wider cell (where the site was the same) by 0.02 eV (1.3%), and more held layers by 0.03 eV (2.0%), where the percentages are of those energies' mean size. The solid MoSi2 of a cycle's reactions is the usual form, against which this one's static energy is +0.028 eV an atom in rev-vdW-DF2. The film is taken to be this form of the crystal, though it may grow in another, or be amorphous.", "method": "Plane-wave PAW DFT in our DFT code. rev-vdW-DF2 made the structures and vibrations, from starts that learned potentials proposed, and r²SCAN+rVV10, optB88-vdW and RPBE are single points on those structures. optB88-vdW is close kin to rev-vdW-DF2, so their agreement shows little, and RPBE has no dispersion, so it binds large fragments too weakly. A star marks what is adsorbed. Each fragment is alone in its cell on a clean face, where a film that grows is crowded and rough. Energies are electronic, with no zero-point energy unless they say so. The slab is Mo18Si42, with its lowest 27 atoms held, in a cell of 1.07 nm² by 22.5 Å, with a dipole correction. Its k-mesh is 2×2 shifted for structures and 3×3 for energies, which are extrapolated from a Gaussian smearing of 0.2 eV. Each energy had a search for lower electronic states. rev-vdW-DF2's also tested for a magnet, and the other methods have spin only where it found one. Wavenumbers are with the slab held still, so by the reduced mass the stretch of a bond to one of its atoms is too low, by up to about half where that atom is much the lighter. Reactants and products are each at their lowest found, and apart, from runs that aren't among those timed here. Atoms count as bonded within 1.22 times the sum of their covalent radii plus 0.1 Å, and hollows of different stacking aren't told apart.", "search": "The learned potential PET-MAD began 18 scans and 40 guesses with the bonds half made, and refined the lowest, which it also tried at 24 other places. Another learned potential climbed from 32 copies of the lowest tops. DFT tried 2 of the lowest paths, and a lower one may exist. Moves between sites and conformers are taken to be faster than the step. One calculator jumped between all these structures, which is the likely cause of any warning on its trajectory's energy.", "known_errors": ["Against 15 barriers of small molecules on Ru, Rh, Ir and NiAl, derived from measurements (three are those of functionals that match molecular beams, one of them RPBE), the mean absolute error was 0.41 eV (46% of the mean size) in rev-vdW-DF2, 0.50 (55%) in r²SCAN+rVV10, 0.35 (39%) in optB88-vdW and 0.16 (18%) in RPBE. On average rev-vdW-DF2 put the 7 from the gas 0.56 eV (77%) too low, the 5 splittings on the surface 0.29 eV (31%) too low and the 3 recombinations 0.28 eV (22%) too high. In rev-vdW-DF2, 29 differences between them of over 0.2 eV (0.87 on average) were 58% off, and 86% had the right sign. So rev-vdW-DF2 missed our pass mark (0.2 eV and 25%, with differences under 50% off and 85% right in sign). RPBE met it. Trends between faces are barely tested. No measured case had a halogen, a precursor or a large ligand, or was on Mo or a silicide.", "A random 162 steps were searched again on PET-MAD alone, about three times as hard and from another seed. In rev-vdW-DF2 its top was over 0.1 eV lower (about 14% of a typical barrier) in 24, and that much higher in 11. Only 10 of the lower ones were converged saddles that lead to the products, and those were at most 0.5 eV lower.", "As a test of the program alone, VASP made r²SCAN+rVV10 single points on the same structures for 1099 steps of smaller fragments without spin. Its barriers differed from our DFT code's by a mean 0.004 eV (0.6% of their mean size), and by at most 0.03."], "outcome": "The top is a saddle that was converged on DFT's forces, with a negative curvature along its mode. DFT relaxations from its two sides gave the structures before and after it. Those could stop at 0.05 eV/Å, so either may be a shelf and no true minimum.", "top_above_the_reactants_eV": {"rev-vdW-DF2": 0.32, "r²SCAN+rVV10": 0.38, "optB88-vdW": 0.3, "RPBE": 0.3, "range": "0.08 eV, 25% of their mean size (0.08 eV without RPBE)"}, "reaction_energy_eV": {"rev-vdW-DF2": -0.83, "r²SCAN+rVV10": -0.89, "optB88-vdW": -0.79, "RPBE": -0.71, "range": "0.18 eV, 22% of their mean size (0.10 eV without RPBE)", "signs": "agree"}, "rates": {"about": "By transition-state theory, at kT/h over the highest in free energy of the top and the two sides, with no tunnelling, diffusion or count of equivalent paths. Where two fragments meet, a constant is per site, and is to be multiplied by both coverages. The adsorbate's atoms vibrate harmonically on a rigid slab, with imaginary modes and those under 50 cm⁻¹ raised to that, which understates the entropy of what is loosely bound.", "°C": [200, 300, 400], "forward": {"rev-vdW-DF2_zero_point_change_to_the_top_eV": -0.02, "rev-vdW-DF2_prefactor_over_the_top_at_300_°C_per_s": "4.8e+12", "log10_rate_constant_per_s": {"rev-vdW-DF2": [9.4, 10.0, 10.4], "r²SCAN+rVV10": [8.8, 9.5, 10.0], "optB88-vdW": [9.6, 10.2, 10.6], "RPBE": [9.6, 10.2, 10.6], "range": [0.8, 0.7, 0.6], "range_without_RPBE": [0.8, 0.7, 0.6]}}, "backward": {"rev-vdW-DF2_zero_point_change_to_the_top_eV": -0.01, "rev-vdW-DF2_prefactor_over_the_top_at_300_°C_per_s": "7.2e+12", "log10_rate_constant_per_s": {"rev-vdW-DF2": [0.8, 2.9, 4.4], "r²SCAN+rVV10": [-0.6, 1.8, 3.5], "optB88-vdW": [1.4, 3.4, 4.8], "RPBE": [2.2, 4.0, 5.4], "range": [2.8, 2.2, 1.9], "range_without_RPBE": [2.0, 1.6, 1.3]}}}, "in_rev-vdW-DF2": {"apart": {"SiBrI2*": "Si to 1 Si; I to 1 Mo and 1 Si", "Br*": "Br to 1 Mo and 1 Si", "SiI2*": "I to 1 Si; Si to 1 Mo and 1 Si"}, "along_the_path": {"before": {"eV_against_the_top_on_the_structures_mesh": -0.09, "parting_Br1–Si2_Å": 2.47, "bonded": "Br to 1 Mo and 1 Si; Si to 1 Si"}, "top": {"eV_against_the_top_on_the_structures_mesh": 0.0, "parting_Br1–Si2_Å": 2.88, "bonded": "Br to 1 Mo and 1 Si; Si to 1 Si"}, "after": {"eV_against_the_top_on_the_structures_mesh": -0.62, "parting_Br1–Si2_Å": 4.04, "bonded": "Br to 1 Mo and 1 Si; Si to 2 Si"}}, "at_the_top": {"bonds_to_the_slab_Å": {"Br1–Si(s)": [2.53], "Br1–Mo(s)": [2.79], "Si2–Si(s)": [2.35]}, "own_bonds_Å": {"Br1–Si2": 2.88, "Si2–I3": 2.48, "Si2–I4": 2.48}, "bader_charge_e": -0.51, "bader_charges_e": {"Br1": -0.5, "Si2": 0.76, "I3": -0.4, "I4": -0.37}, "work_function_eV": {"clean": 5.07, "with_it": 4.76}, "d_band_centre_of_the_bonded_atoms_when_clean_eV": -0.1, "largest_move_of_a_slab_atom_Å": 0.92, "wavenumbers_cm-1": "101i 24 26 31 55 60 87 99 107 133 348 384", "structure_Å": "Br1 0.00 0.00 1.32; Si2 0.41 -2.84 1.66; I3 -1.47 -3.35 3.19; I4 2.45 -2.62 3.04; Mo(s) 0.77 0.98 -1.17; Si(s) -2.19 -0.61 0.22; Si(s) 0.00 -3.15 -0.64"}}, "doubts": ["Some of these results are doubtful; see the notes after them."], "notes_on_the_results": {"doubts": ["SiBrI2* moves an atom of the slab by 1.08 Å, so it doesn't simply lie on the face as that was cut.", "Br* moves an atom of the slab by 0.8 Å, so it doesn't simply lie on the face as that was cut.", "SiI2* moves an atom of the slab by 0.87 Å, so it doesn't simply lie on the face as that was cut.", "The top moves an atom of the slab by 0.92 Å, so it doesn't simply lie on the face as that was cut."]}, "run_times": ["a search for a fragment's poses with the learned potential PET-MAD (64 atoms): 343 s on 16 vCPUs (AMD EPYC).", "a search for a step's saddles with the learned potential PET-MAD (64 atoms): 729 s on 16 vCPUs (AMD EPYC).", "rev-vdW-DF2 search for a saddle and its ends in our DFT code, with the learned potential PET-MAD choosing the steps (64 atoms): 1,630 s on 16 vCPUs (Intel Xeon).", "rev-vdW-DF2 relaxation of a slab in our DFT code (60 atoms): 35 s on 16 vCPUs (Intel Xeon).", "rev-vdW-DF2 single point on a slab in our DFT code, with a search for lower electronic states, 3 runs (60 to 64 atoms): 17 to 418 s each on 16 vCPUs (AMD EPYC, Intel Xeon).", "r²SCAN+rVV10 single point on a slab in our DFT code, with a search for lower electronic states, 2 runs (60 to 64 atoms): 61 to 230 s each on 16 vCPUs (AMD EPYC, Intel Xeon).", "optB88-vdW single point on a slab in our DFT code, with a search for lower electronic states, 2 runs (60 to 64 atoms): 22 to 101 s each on 16 vCPUs (AMD EPYC, Intel Xeon).", "RPBE single point on a slab in our DFT code, with a search for lower electronic states, 2 runs (60 to 64 atoms): 34 to 38 s each on 16 vCPUs (Intel Xeon).", "searches for saddles and their ends with a learned potential, and not DFT (64 atoms): 15 s on one shared H100.", "rev-vdW-DF2 force constants of an adsorbate by finite differences in our DFT code (64 atoms): 365 s on 16 vCPUs (Intel Xeon)."]}